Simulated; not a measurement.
{"material": "amorphous Ge₂₂Te₇₀Se₈", "family": "selector and phase-change alloys", "design": {"base": "Te", "second": "Se", "second_percent": 8, "third": "Ge", "third_percent": 22, "fourth": null, "fourth_percent": 0}, "nominal_atomic_percent": {"Ge": 22.0, "Se": 8.0, "Te": 70.0}, "method": "One cell of this glass, which learned potentials quenched from the melt and DFT then relaxed. One cell's values scatter about the glass's. The melts were cooled under a load, which was chosen to bring six trial glasses near their measured densities. So fast a quench leaves more disorder than a real glass has, and the composition may really crystallise or unmix. VASP then calculated the cells in r²SCAN+rVV10 at one k-point, without spin. A cell counts as relaxed if no force is over 0.15 eV/Å. A learned potential proposes how the ions follow a strain or a field, and directions in which it slides are pinned. That can leave one cell's modulus a fifth too high. The moduli are Voigt's averages, an upper bound. Neighbours are counted within 0.4 Å of the sum of their covalent radii but not across four-membered rings, and their means are over the atoms. The mean bond length averages each kind of bond's median. The formation energy is from the elements' crystals and molecules, whose runs had their own cutoff and k-meshes, with no correction. The electrons' responses are plain r²SCAN's. The spectrum is of independent electrons on a finer mesh, with the empty bands raised by HSE06's shift. Tauc's line is fitted where α is 100,000 to 400,000 per cm. The index is at 1550 nm, from that spectrum alone. The index leaves out the defects' absorption, below the Tauc gap or under 0.25 eV in r²SCAN. A nearly gapless cell's index can be a fifth from the others'.", "check_against_measurements": {"summary": "Against measurements on chalcogenide films and glasses, this method's mean error, and its root-mean-square error in a change, were: density 3% low and 4% (32 cases, and 1 with no value); Young's modulus 14% low and 20% (32 cases); index 7% high and 11% (18 cases); dielectric constant κ 4% high and 24% (8 cases, and 2 with no value); Tauc gap 22% low and 29% (27 cases). Over amorphous materials of all sorts, they were 1% high and 2% for 50 bond lengths, and 1% high and 13% for 53 coordination numbers. Between like materials the Tauc gap did no better than predicting no change. There were too few cases to judge dielectric constant κ. No formation energy or thermal conductivity was compared.", "properties": {"density": {"bar": "met", "least_change_taken_as_resolved": "10%"}, "Young's modulus": {"bar": "missed, with an error in a change of 20%, against a bar of 13% and 44% for predicting no change", "least_change_taken_as_resolved": "22%"}, "refractive index": {"bar": "missed, with an error in a change of 11%, against a bar of 3.5% and 22% for predicting no change", "least_change_taken_as_resolved": "13%"}, "mean bond length": {"bar": "missed, with an error in a change of 2.7% among films, against a bar of 2% and 22% for predicting no change", "least_change_taken_as_resolved": "4%"}, "mean coordination number": {"bar": "missed, with an error in a change of 13% (15% among films), against a bar of 10% and 69% for predicting no change", "least_change_taken_as_resolved": "17%"}}, "failed": {"Tauc gap, between like materials": "an error in a change of 29%, against a bar of 9% and 24% for predicting no change"}}, "atoms_in_the_cell": {"Ge": 22, "Se": 8, "Te": 70}, "density_g_per_cm3": 5.38, "youngs_modulus_gpa": 21.741, "mean_coordination": 2.56, "mean_bond_length_angstrom": 2.663, "formation_energy_ev_per_atom": 0.046, "bulk_modulus_gpa": 14.553, "shear_modulus_gpa": 8.689, "failures": [], "structure_from_the_learned_potential": {"cubic_cell_side_angstrom": 15.013, "positions_angstrom": {"Ge": [[8.85, 11.225, 5.962], [6.848, 5.488, 11.553], [3.615, 3.751, 5.56], [9.053, 7.939, 13.004], [9.683, 4.411, 4.531], [10.11, 4.622, 13.434], [14.873, 8.87, 7.864], [13.951, 6.28, 5.818], [4.323, 9.938, 14.849], [6.909, 3.715, 0.18], [7.394, 14.49, 8.951], [6.801, 2.575, 4.041], [3.552, 4.27, 9.989], [10.999, 0.569, 3.573], [3.109, 6.762, 7.033], [0.859, 2.986, 12.039], [9.052, 7.871, 6.445], [0.623, 2.018, 8.188], [3.708, 11.575, 2.846], [14.003, 13.794, 2.501], [1.327, 0.021, 14.892], [5.432, 13.654, 14.96]], "Se": [[5.5, 11.64, 13.607], [1.139, 14.837, 2.259], [4.692, 6.102, 5.489], [2.536, 11.129, 0.841], [10.535, 9.761, 6.998], [9.528, 13.495, 6.171], [8.63, 5.413, 0.122], [7.544, 4.871, 3.62]], "Te": [[5.915, 13.77, 10.971], [13.172, 0.557, 8.292], [3.875, 8.5, 8.89], [11.891, 3.001, 7.934], [3.76, 0.477, 14.145], [12.38, 5.737, 14.088], [10.089, 9.722, 11.029], [9.444, 5.641, 11.073], [5.981, 8.762, 1.447], [4.562, 11.645, 9.845], [4.664, 9.422, 3.915], [12.828, 10.679, 0.188], [5.824, 2.462, 6.49], [5.823, 5.242, 9.169], [6.432, 7.938, 12.313], [4.258, 2.767, 2.933], [12.462, 10.437, 5.034], [13.765, 3.56, 10.643], [1.75, 4.798, 8.152], [1.976, 0.781, 6.222], [0.631, 8.588, 14.134], [12.916, 7.186, 8.088], [11.53, 4.961, 2.774], [10.087, 1.233, 10.77], [4.818, 4.896, 1.298], [13.376, 0.431, 11.143], [13.048, 6.369, 11.455], [1.721, 0.878, 10.592], [13.136, 14.658, 4.802], [6.393, 3.195, 12.703], [2.145, 12.128, 12.156], [7.598, 14.852, 14.085], [3.252, 8.143, 13.266], [9.585, 11.985, 12.589], [9.172, 10.656, 3.442], [13.154, 12.617, 10.667], [6.092, 13.892, 6.683], [1.326, 8.525, 9.989], [2.927, 10.484, 6.368], [4.271, 1.794, 9.964], [0.707, 12.452, 9.717], [0.235, 5.344, 1.377], [9.869, 5.44, 6.935], [12.786, 9.281, 11.66], [12.344, 14.292, 0.546], [14.067, 11.267, 7.158], [1.019, 4.137, 3.688], [14.37, 11.158, 2.608], [10.638, 9.08, 0.574], [2.621, 4.847, 12.352], [3.454, 13.899, 7.742], [6.673, 10.981, 7.421], [8.354, 10.568, 14.687], [8.299, 8.013, 3.975], [0.071, 2.271, 14.416], [1.857, 12.287, 4.518], [7.831, 2.039, 9.272], [7.398, 8.295, 8.386], [12.086, 1.88, 1.579], [0.014, 13.135, 13.663], [13.903, 3.641, 5.686], [12.329, 7.322, 3.953], [9.559, 1.916, 5.313], [10.292, 2.009, 13.417], [5.537, 13.396, 2.526], [9.167, 13.813, 3.052], [1.026, 7.997, 1.756], [1.129, 8.043, 5.668], [7.675, 1.431, 1.464], [9.764, 13.371, 8.826]]}}, "structure_relaxed_by_dft": {"cubic_cell_side_angstrom": 15.103, "positions_angstrom": {"Ge": [[9.057, 11.328, 6.253], [6.855, 5.835, 11.588], [3.644, 3.792, 5.437], [9.027, 8.226, 13.161], [9.743, 4.271, 4.678], [10.122, 4.883, 13.5], [14.947, 8.771, 7.826], [14.17, 6.152, 5.81], [4.379, 10.075, 14.908], [6.903, 4.071, 0.136], [7.503, 14.703, 9.07], [6.825, 2.149, 4.376], [3.542, 4.248, 10.092], [11.185, 0.424, 3.796], [3.201, 6.703, 7.068], [0.661, 2.983, 11.903], [9.066, 7.888, 6.528], [0.662, 1.925, 8.099], [3.715, 11.662, 2.839], [14.103, 13.739, 2.445], [1.111, 15.024, 14.735], [5.31, 13.849, 15.045]], "Se": [[5.545, 11.819, 13.709], [1.069, 14.876, 2.031], [4.764, 6.079, 5.441], [2.562, 11.2, 0.817], [10.702, 9.667, 7.048], [10.152, 13.416, 6.753], [8.67, 5.733, 0.123], [7.632, 4.422, 3.703]], "Te": [[5.957, 13.949, 11.046], [13.27, 0.352, 8.265], [3.819, 8.637, 8.88], [12.053, 2.883, 7.63], [3.576, 0.497, 14.134], [12.485, 5.838, 14.146], [10.146, 9.939, 11.136], [9.477, 6.069, 11.172], [6.075, 8.962, 1.447], [4.638, 11.643, 10.062], [4.707, 9.531, 3.915], [12.817, 10.673, 0.249], [5.552, 2.434, 6.745], [5.751, 5.388, 9.261], [6.47, 8.332, 12.251], [4.506, 2.647, 2.922], [12.548, 10.357, 5.001], [13.661, 3.618, 10.498], [1.818, 4.656, 8.152], [1.941, 0.42, 6.28], [0.709, 8.549, 14.141], [13.018, 7.058, 8.076], [11.534, 4.82, 2.857], [10.19, 2.27, 10.553], [4.9, 5.021, 1.591], [13.344, 0.408, 11.076], [13.071, 6.595, 11.518], [1.609, 0.841, 10.57], [13.361, 14.521, 4.838], [6.217, 3.615, 12.774], [2.25, 12.126, 12.148], [7.446, 0.073, 14.219], [3.355, 8.205, 13.37], [9.814, 12.097, 12.865], [9.123, 11.008, 3.68], [13.489, 12.797, 10.212], [6.302, 14.013, 6.778], [1.303, 8.39, 9.959], [2.843, 10.536, 6.351], [4.201, 1.737, 10.215], [1.052, 12.379, 9.59], [0.096, 5.131, 1.273], [9.816, 5.425, 7.032], [12.822, 9.384, 11.818], [12.27, 14.251, 0.669], [14.104, 11.178, 7.151], [1.312, 4.299, 3.663], [14.44, 11.095, 2.581], [10.672, 9.158, 0.928], [2.412, 4.817, 12.398], [3.606, 13.799, 7.766], [6.843, 11.118, 7.628], [8.478, 10.72, 14.944], [8.296, 8.229, 4.131], [14.767, 2.079, 14.151], [1.821, 12.346, 4.475], [7.754, 2.23, 9.202], [7.645, 8.388, 8.632], [12.181, 1.741, 1.751], [15.088, 12.943, 13.631], [14.317, 3.526, 5.413], [12.416, 7.145, 4.017], [9.997, 1.812, 5.787], [10.149, 2.261, 13.293], [5.538, 13.513, 2.503], [9.143, 14.052, 3.326], [0.757, 7.804, 1.664], [1.198, 7.998, 5.649], [7.788, 1.814, 1.248], [9.795, 13.433, 9.276]]}}, "run_times": ["melt and quench on a learned NEP in LAMMPS, and an anneal on PET-MAD-S 1.6, 6 runs (100 atoms): 876 to 1,317 s each on 4 vCPUs (AMD EPYC).", "r²SCAN+rVV10 relaxation in VASP, 6 runs (100 atoms): 559 to 3,362 s each on 16 vCPUs (AMD EPYC, Intel Xeon).", "r²SCAN response to a field in VASP, 2 runs (100 atoms): 2,641 to 7,321 s each on 16 vCPUs (AMD EPYC, Intel Xeon).", "r²SCAN+rVV10 force constants in VASP, 2 runs (100 atoms): 724 to 790 s each on 16 vCPUs (AMD EPYC, Intel Xeon).", "r²SCAN+rVV10 elastic constants in VASP, 6 runs (100 atoms): 749 to 2,024 s each on 16 vCPUs (AMD EPYC, Intel Xeon).", "HSE06 levels in VASP, 4 runs (100 atoms): 170 to 327 s each on 16 vCPUs (AMD EPYC, Intel Xeon).", "r²SCAN optical spectrum in VASP, 4 runs (100 atoms): 660 to 1,162 s each on 16 vCPUs (AMD EPYC).", "r²SCAN response to a field in VASP, with no result, 2 runs: 168 to 171 s each on 16 vCPUs (AMD EPYC)."]}